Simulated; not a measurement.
{"title": "On GaF₃(01-12) at its fivefold site, B(CH₃)₃ hands one CH₃ to one Ga atom, and leaves with one of the surface's halogen atoms", "sort": "barrier of a ligand exchange", "process": "A model of a step in thermal atomic layer etching. Materials and reagents are varied systematically, so this pair needn't be a known or workable etch.", "equation": "F* + B(CH₃)₃ → CH₃* + BF(CH₃)₂", "notation": "A star marks what is bound to the surface. Each gas is the one written molecule, though some would condense or form dimers, as those of Al and Ga do strongly.", "surface": "GaF₃(01-12) at its fivefold site. The reacting atom is one of the top Ga atoms, chosen for its low coordination. It starts with 5 F as neighbours, of which no F is terminal. Only paths that hand the ligand to that atom were searched.", "series": [{"series": "On fluorides and fluorinated surfaces, B(CH₃)₃ hands one CH₃ to a metal atom, and leaves with one of the surface's halogen atoms", "what_changes": "the surface", "here": "GaF₃(01-12) at its fivefold site"}, {"series": "On surfaces of GaF₃, B(CH₃)₃ hands one CH₃ to a metal atom, and leaves with one of the surface's halogen atoms", "what_changes": "the face or the site", "here": "GaF₃(01-12) at its fivefold site"}, {"series": "On the fivefold site of the (01-12) face of a trifluoride of corner-sharing octahedra, B(CH₃)₃ hands one CH₃ to a metal atom, and leaves with one of the surface's halogen atoms", "what_changes": "the compound", "here": "GaF₃"}, {"series": "On GaF₃(01-12) at its fivefold site, a reagent hands one CH₃ to one Ga atom, and leaves with one of the surface's halogen atoms", "what_changes": "the reagent", "here": "B(CH₃)₃"}, {"series": "On GaF₃(01-12) at its fivefold site, M(CH₃)₃ hands one CH₃ to one Ga atom, and leaves with one of the surface's halogen atoms", "what_changes": "the central atom M", "here": "B"}, {"series": "On GaF₃(01-12) at its fivefold site, BL₃ hands one L to one Ga atom, and leaves with one of the surface's halogen atoms", "what_changes": "the ligand L", "here": "CH₃"}], "method": {"slab": "The slab was cut from the crystal, at r²SCAN+rVV10's lattice, as a stoichiometric and nonpolar one whose ending the learned potential PET-MAD chose. Both its sides were relaxed in r²SCAN+rVV10 before its lowest atoms were held. For this record DFT relaxed all but the 56 held atoms of the slab's 192 (Ga₄₈F₁₄₄), in a periodic cell of 14.21 by 14.21 Å at 86° (2.01 nm²) that is 27.5 Å high.", "dft": "Plane-wave PAW DFT, with a cutoff of 570 eV (around which the plane waves fade out), the Γ point alone, Gaussian smearing of 0.02 eV and a dipole correction. Each gas is one molecule in a box, at the same cutoff. Structures were converged on r²SCAN+rVV10's own forces, to 0.03 eV/Å unless a doubt says otherwise, by our optimiser, in which a learned potential only chooses the next point. Each energy is then a single point with a search for lower electronic states, magnetic ones included. The values in HSE06-D3(BJ), rev-vdW-DF2, RPBE and ωB97M-V are such single points on r²SCAN+rVV10's structures, and not those methods' own minima or saddles. RPBE has no dispersion term, so can put a state that dispersion binds, as it does a large adsorbed molecule, far too high.", "search": "Paths were searched with the potential PET-MAD (PET-MAD-S 1.6, learned from r²SCAN without spin), with D3(BJ) added. From 48 choices of reacting atoms it relaxed 210 poses with the bonds half made, tried to climb from 40 of them to saddles, and drove the bonds from 20 other starts, and found 60 paths, repeats included. The choices were of these sorts: B goes to a terminal F that isn't bonded to that Ga atom; B goes to a bridging F of the same Ga atom; B goes to a bridging F that isn't bonded to that Ga atom. 5 of the lowest paths were then tried in DFT. The record gives one that runs downhill from the gas if there is one, and otherwise the lowest, preferring those without side reactions. Each saddle has a negative curvature in DFT, and was followed down on both sides. A lower path, or another reaction altogether, may exist. Any barrier between the gas and the path's start wasn't searched for in DFT. Where a path's products lie above its saddle, it was ranked mostly by their energy in the potential. The potential also searched for deeper bound states, from about 30 starts in which the ligand had already passed.", "zero_point_terms": "They are harmonic, from the vibrations of 15 atoms at and around the reacting bonds, with all the others held. None is given for a value whose free molecule isn't wholly among those atoms.", "warnings": "The optimiser's points go through the program's interface for dynamics, which can warn of a trajectory's energy whenever the search jumps to an unrelated structure. A real change of electronic state at a given structure shows against its single point, and is then listed as a doubt."}, "known_errors": ["This sort missed our check against the temperatures at which chlorosilanes begin to exchange Cl for F on fluoride powders, which tests only an order. Over 14 cases, the path's highest point over the free reagent in r²SCAN+rVV10 put 16 of 22 like pairs (73%) in the measured order, where the mark was 75% and chance gives 50%. No other reagent or sort of surface was tested. Si(CH₃)₄, which doesn't react, lay above SiCl₄ on 5 of the 5 fluorides that have both values, where the mark was 5 of 6. No single step's measured barrier was found.", "A search with twice the effort and another seed led DFT to a highest saddle or a product over 0.1 eV lower in 8 of 28 repeated cases (by up to 1.19 eV), and to another sort of outcome in 3. On bare oxides alone, it found a lower one in 4 of 7. A finer k-mesh changed 14 cases' energies by 0.003 eV on average (0.4% of their mean size), and by at most 0.01.", "Molecules and crystals passed our check of the changes between like cases, against measured or tabulated enthalpies, which include the vibrations that these energies lack. r²SCAN+rVV10's mean errors, with their shares of the enthalpies' mean size, were 0.17 eV (5%) for 19 sublimations of halides, 0.10 eV (9%) for 13 gaseous dimers and adducts, 0.31 eV (33%) for 9 gas reactions that each exchange two to four F for Cl (half of it from InF₃ alone) and 0.33 eV (35%) for 4 reactions that form gaseous acetylacetonates. In the first two groups its values mostly lie above the enthalpies. On r²SCAN+rVV10's structures the four shares were 4, 8, 50 and 52% in HSE06-D3(BJ); 11, 10, 39 and 46% in rev-vdW-DF2; 43, 42, 41 and 53% in RPBE; 4, 5, 35 and 24% in ωB97M-V.", "Energies are electronic ones, extrapolated to no smearing, with no zero-point, thermal or entropy terms and no spin–orbit coupling. They hold for this slab and coverage, and the slab's size wasn't varied for this case."], "doubts": ["Some of these results are doubtful; see the notes after them."], "reacting_bonds": {"site_and_mechanism": "B goes to a terminal F that isn't bonded to that Ga atom", "bonds_to_form": ["C194–Ga44", "B193–F183"], "bonds_to_break": ["B193–C194"]}, "outcome": "One saddle was found on the path. This path's largest rise is from the path's end to the products apart. Off this path, a larger rise is the leaving molecule's desorption (with any later settling of the surface), after the exchange, from the most strongly bound state that a separate search found.", "values": [{"quantity": "barrier", "definition": "The energy of the saddle less that of the path's start.", "eV": {"r²SCAN+rVV10": 0.23, "HSE06-D3(BJ)": 0.25, "rev-vdW-DF2": 0.22, "RPBE": 0.4, "ωB97M-V": 0.26}, "agreement": "The slab's 4 methods with dispersion span 0.04 eV, or 17% of r²SCAN+rVV10's value.", "zero_point_term_to_add_eV": {"r²SCAN+rVV10": -0.03}}, {"quantity": "saddle's energy from the gas", "definition": "The energy of the saddle less that of the reactants apart. It's negative where the saddle lies below the gas's level.", "eV": {"r²SCAN+rVV10": -0.58, "HSE06-D3(BJ)": -0.4, "rev-vdW-DF2": -0.37, "RPBE": 0.67, "ωB97M-V": -0.48}, "agreement": "The slab's 4 methods with dispersion agree on the sign, and span 0.21 eV, or 36% of r²SCAN+rVV10's value. RPBE, without dispersion, has the opposite sign to r²SCAN+rVV10."}, {"quantity": "reverse barrier", "definition": "The energy of the saddle less that of the path's end.", "eV": {"r²SCAN+rVV10": 0.6, "HSE06-D3(BJ)": 0.63, "rev-vdW-DF2": 0.7, "RPBE": 0.86, "ωB97M-V": 0.72}, "agreement": "The slab's 4 methods with dispersion span 0.12 eV, or 20% of r²SCAN+rVV10's value.", "zero_point_term_to_add_eV": {"r²SCAN+rVV10": -0.02}}, {"quantity": "largest rise", "definition": "Each method's own largest rise from one state to a later one, between the reactants and the products, among the path's states that it calculated. In r²SCAN+rVV10 it's from the path's end to the products apart.", "eV": {"r²SCAN+rVV10": 1.16, "HSE06-D3(BJ)": 0.98, "rev-vdW-DF2": 0.9, "RPBE": 0.67, "ωB97M-V": 1.11}, "agreement": "The slab's 4 methods with dispersion span 0.26 eV, or 22% of r²SCAN+rVV10's value."}, {"quantity": "adsorption energy", "definition": "The energy of the path's start less that of the reactants apart. It's negative where the gas binds, before it reacts. Only places near the reacting sites were searched.", "eV": {"r²SCAN+rVV10": -0.82, "HSE06-D3(BJ)": -0.65, "rev-vdW-DF2": -0.59, "RPBE": 0.27, "ωB97M-V": -0.74}, "agreement": "The slab's 4 methods with dispersion agree on the sign, and span 0.23 eV, or 28% of r²SCAN+rVV10's value. RPBE, without dispersion, has the opposite sign to r²SCAN+rVV10."}, {"quantity": "reaction energy", "definition": "The energy of the products apart less that of the reactants apart. It's negative where the step releases energy. The surface after was relaxed from this path's end, and may not be in its lowest form.", "eV": {"r²SCAN+rVV10": -0.03, "HSE06-D3(BJ)": -0.04, "rev-vdW-DF2": -0.17, "RPBE": 0.02, "ωB97M-V": -0.08}, "agreement": "The slab's 4 methods with dispersion agree on the sign, and span 0.14 eV."}, {"quantity": "reaction energy before anything leaves", "definition": "The energy of the path's end less that of the reactants apart.", "eV": {"r²SCAN+rVV10": -1.18, "HSE06-D3(BJ)": -1.03, "rev-vdW-DF2": -1.07, "RPBE": -0.19, "ωB97M-V": -1.2}, "agreement": "The slab's 4 methods with dispersion agree on the sign, and span 0.17 eV, or 14% of r²SCAN+rVV10's value. RPBE, without dispersion, has the same sign as r²SCAN+rVV10."}, {"quantity": "desorption energy of what leaves", "definition": "The energy of the products apart less that of the path's end. It includes the surface's relaxation afterwards, and no barrier to it was searched for.", "eV": {"r²SCAN+rVV10": 1.16, "HSE06-D3(BJ)": 0.98, "rev-vdW-DF2": 0.9, "RPBE": 0.21, "ωB97M-V": 1.11}, "agreement": "The slab's 4 methods with dispersion agree on the sign, and span 0.26 eV, or 22% of r²SCAN+rVV10's value. RPBE, without dispersion, has the same sign as r²SCAN+rVV10."}, {"quantity": "energy of the deepest bound state that a separate search found", "definition": "From the reactants apart. The potential proposed it, and DFT relaxed it. The way into it wasn't calculated. In it the exchange is done, and the molecule that is to leave is still adsorbed. It has the bonds Ga44–C194 1.94, Ga47–F183 1.89, F183–B193 1.56, F184–B193 1.60, B193–C198 1.56 and B193–C202 1.56 Å.", "eV": {"r²SCAN+rVV10": -1.54, "HSE06-D3(BJ)": -1.32, "rev-vdW-DF2": -1.35, "RPBE": -0.24, "ωB97M-V": -1.53}, "agreement": "The slab's 4 methods with dispersion agree on the sign, and span 0.22 eV, or 14% of r²SCAN+rVV10's value. RPBE, without dispersion, has the same sign as r²SCAN+rVV10."}, {"quantity": "rise from that state", "definition": "The energy of the leaving gas and the surface after the step, less that state's. It is the leaving molecule's desorption (with any later settling of the surface), after the exchange, from the most strongly bound state that a separate search found. It matters only if the molecule reaches that state. The other values count from the path's own states.", "eV": {"r²SCAN+rVV10": 1.52, "HSE06-D3(BJ)": 1.28, "rev-vdW-DF2": 1.18, "RPBE": 0.25, "ωB97M-V": 1.45}, "agreement": "The slab's 4 methods with dispersion span 0.34 eV, or 22% of r²SCAN+rVV10's value."}], "rate_constants": {"about": "log₁₀ of rates in s⁻¹ over one saddle at one site, by harmonic transition-state theory. Each takes its method's energies, and r²SCAN+rVV10's quantum vibrations of the atoms that the zero-point terms cover, with those under 50 cm⁻¹ raised to that. The spread is that of the methods with dispersion. It isn't the whole error, since tunnelling, other paths, anharmonic motion and the other atoms' entropy are left out. None is given where a barrier is too low for the theory, or from a molecule that the method binds by under 3kT. They haven't been checked against measurements, and aren't rates of growth or etching.", "tables": [{"of": "From the path's start over the saddle. The molecule can desorb instead, so this doesn't rank gases by how readily they react. The products lie above this saddle, so the whole step can be far slower.", "rates": [{"celsius": 150, "log10_per_second": {"r²SCAN+rVV10": 9.9, "HSE06-D3(BJ)": 9.7, "rev-vdW-DF2": 10.1, "RPBE": null, "ωB97M-V": 9.6}, "spread_in_decades": 0.5}, {"celsius": 250, "log10_per_second": {"r²SCAN+rVV10": 10.4, "HSE06-D3(BJ)": 10.3, "rev-vdW-DF2": 10.6, "RPBE": null, "ωB97M-V": 10.2}, "spread_in_decades": 0.4}, {"celsius": 350, "log10_per_second": {"r²SCAN+rVV10": 10.8, "HSE06-D3(BJ)": 10.6, "rev-vdW-DF2": 10.9, "RPBE": null, "ωB97M-V": 10.6}, "spread_in_decades": 0.3}]}, {"of": "Backwards from the path's end over the saddle. The molecule can desorb instead, so this doesn't rank gases by how readily they react.", "rates": [{"celsius": 150, "log10_per_second": {"r²SCAN+rVV10": 5.5, "HSE06-D3(BJ)": 5.2, "rev-vdW-DF2": 4.3, "RPBE": 2.4, "ωB97M-V": 4.0}, "spread_in_decades": 1.5}, {"celsius": 250, "log10_per_second": {"r²SCAN+rVV10": 6.8, "HSE06-D3(BJ)": 6.5, "rev-vdW-DF2": 5.9, "RPBE": 4.3, "ωB97M-V": 5.7}, "spread_in_decades": 1.1}, {"celsius": 350, "log10_per_second": {"r²SCAN+rVV10": 7.7, "HSE06-D3(BJ)": 7.5, "rev-vdW-DF2": 6.9, "RPBE": 5.6, "ωB97M-V": 6.7}, "spread_in_decades": 1.0}]}]}, "states": {"about": "All of these are r²SCAN+rVV10's, unless a key names another method. An atom's number is its place in the cell, and a bonded neighbour is any atom within about 1.3 times the sum of the covalent radii, which at a saddle can be a mere contact. Energies count from the surface before the step, with any arriving gas far away. An imaginary wavenumber is from DFT's curvature along a direction that the optimiser's model gave, so its size is a lower limit. Stiff vibrations are the harmonic ones above 1300 cm⁻¹, of the atoms around the reacting bonds alone. A slab's gap and edges are those of the whole thin slab at its k-points, surface states and underside included, so they aren't the material's own. Where a molecule has no bound empty level, its LUMO is a state of its box. The dipole is the whole cell's, and is positive where its positive end is on top.", "in_order": [{"state": "the surface before the step", "is": "a minimum", "bonded_neighbours_Å": {"Ga44": "F173 1.83, F96 1.84, F172 1.84, F171 1.85, F175 1.85", "F183": "Ga45 1.74"}, "bader_charges_e": {"Ga44": 2.23, "F183": -0.72}, "gap_eV": {"r²SCAN+rVV10": 4.49, "HSE06-D3(BJ)": 6.03}, "band_edges_from_the_vacuum_eV": {"r²SCAN+rVV10": {"highest_filled": -10.25, "lowest_empty": -5.76}, "HSE06-D3(BJ)": {"highest_filled": -11.43, "lowest_empty": -5.4}}, "dipole_e_Å": 0.0}, {"state": "the arriving gas", "is": "a molecule of BC₃H₉", "lengths_Å": {"B193–C194": 1.57}, "stiff_vibrations_per_cm": [1314, 1449, 1465, 3001, 3056, 3098], "bonded_neighbours_Å": {"B193": "C202 1.57, C194 1.57, C198 1.57", "C194": "H195 1.09, H196 1.09, H197 1.10, B193 1.57"}, "bader_charges_e": {"B193": 2.08, "C194": -0.67}, "homo_lumo_gap_eV": {"r²SCAN+rVV10": 6.66, "HSE06-D3(BJ)": 7.56}}, {"state": "the path's start", "is": "a minimum", "energy_eV": -0.82, "lengths_Å": {"C194–Ga44": 2.36, "B193–F183": 2.78, "B193–C194": 1.62}, "stiff_vibrations_per_cm": [1431, 1451, 2970, 3112, 3161], "bonded_neighbours_Å": {"Ga44": "F96 1.87, F172 1.87, F171 1.88, F175 1.90, F173 1.91, C194 2.36", "F183": "Ga45 1.76", "B193": "C198 1.55, C202 1.55, C194 1.62", "C194": "H196 1.09, H197 1.09, H195 1.10, B193 1.62, Ga44 2.36"}, "bader_charges_e": {"Ga44": 2.17, "F183": -0.74, "B193": 2.08, "C194": -0.72, "sum over the atoms from the gas": 0.18}, "gap_eV": {"r²SCAN+rVV10": 3.16, "HSE06-D3(BJ)": 4.22}, "dipole_e_Å": 0.63}, {"state": "the saddle", "is": "a saddle", "energy_eV": -0.58, "lengths_Å": {"C194–Ga44": 2.08, "B193–F183": 1.68, "B193–C194": 1.84}, "angles_deg": {"B193–C194–Ga44": 139, "C194–B193–F183": 96}, "imaginary_wavenumber_per_cm": 306, "stiff_vibrations_per_cm": [1327, 1421, 3062, 3243, 3275], "bonded_neighbours_Å": {"Ga44": "F172 1.90, F171 1.91, F96 1.94, F173 1.95, F175 1.99, C194 2.08", "F183": "B193 1.68, Ga45 1.86", "B193": "C202 1.57, C198 1.57, C194 1.84, F183 1.68", "C194": "H195 1.08, H197 1.08, H196 1.08, B193 1.84, Ga44 2.08"}, "bader_charges_e": {"Ga44": 2.06, "F183": -0.78, "B193": 2.05, "C194": -0.73}, "gap_eV": {"r²SCAN+rVV10": 3.02, "HSE06-D3(BJ)": 3.97}, "dipole_e_Å": 0.66}, {"state": "the path's end", "is": "a minimum", "energy_eV": -1.18, "lengths_Å": {"C194–Ga44": 1.95, "B193–F183": 1.42, "B193–C194": 3.37}, "stiff_vibrations_per_cm": [1348, 1452, 1460, 3045, 3145, 3154], "bonded_neighbours_Å": {"Ga44": "F172 1.94, F96 1.96, F171 1.97, F173 2.02, F175 2.06, C194 1.95", "F183": "B193 1.42, Ga45 1.99", "B193": "F183 1.42, C202 1.54, C198 1.54", "C194": "H197 1.09, H195 1.09, H196 1.09, Ga44 1.95"}, "bader_charges_e": {"Ga44": 1.93, "F183": -0.83, "B193": 2.19, "C194": -0.39}, "gap_eV": {"r²SCAN+rVV10": 3.09, "HSE06-D3(BJ)": 4.09}, "dipole_e_Å": 1.14}, {"state": "the surface after the step", "is": "a minimum", "lengths_Å": {"C194–Ga44": 1.94}, "stiff_vibrations_per_cm": [1450, 1454, 3049, 3141, 3149], "bonded_neighbours_Å": {"Ga44": "F172 1.93, F96 1.96, F171 1.97, F173 2.03, F175 2.11, C194 1.94", "C194": "H197 1.09, H195 1.09, H196 1.09, Ga44 1.94"}, "bader_charges_e": {"Ga44": 1.91, "C194": -0.4}, "gap_eV": {"r²SCAN+rVV10": 2.95, "HSE06-D3(BJ)": 3.95}, "band_edges_from_the_vacuum_eV": {"r²SCAN+rVV10": {"highest_filled": -8.41, "lowest_empty": -5.46}, "HSE06-D3(BJ)": {"highest_filled": -9.04, "lowest_empty": -5.1}}, "dipole_e_Å": 0.41}, {"state": "the leaving gas", "is": "a molecule of BC₂H₆F", "lengths_Å": {"B193–F183": 1.34}, "stiff_vibrations_per_cm": [1310], "bonded_neighbours_Å": {"F183": "B193 1.34", "B193": "F183 1.34, C202 1.56, C198 1.56"}, "bader_charges_e": {"F183": -0.85, "B193": 2.21}, "homo_lumo_gap_eV": {"r²SCAN+rVV10": 6.97, "HSE06-D3(BJ)": 7.8}}]}, "structures": {"about": "Positions in Å of the reacting groups and the atoms that hold them, with the vacuum along +z. The minima and saddles are r²SCAN+rVV10's. The slab is periodic in its plane, so two bonded atoms may be printed a cell apart.", "the path's start": "Ga44 1.24 7.72 14.90; Ga45 0.98 4.20 15.06; F96 -0.53 7.26 15.29; F171 3.02 8.12 14.45; F172 0.94 9.51 15.36; F173 0.71 8.10 13.11; F175 1.55 5.91 14.41; F183 0.66 4.73 16.70; B193 1.94 6.43 18.49; C194 1.73 7.37 17.18; H195 2.08 6.63 16.45; H196 0.67 7.64 17.14; H197 2.40 8.23 17.24; C198 0.80 6.40 19.54; H199 0.90 5.61 20.29; H200 0.81 7.36 20.07; H201 -0.20 6.33 19.08; C202 3.28 5.66 18.63; H203 3.60 5.56 19.67; H204 3.07 4.64 18.29; H205 4.11 6.04 18.04", "the saddle": "Ga44 1.29 7.73 14.99; Ga45 1.03 4.16 15.02; F96 -0.58 7.29 15.23; F171 3.05 8.12 14.37; F172 0.94 9.55 15.38; F173 0.75 8.07 13.15; F175 1.52 5.84 14.41; F183 0.77 4.64 16.80; B193 1.31 5.65 18.02; C194 1.68 7.09 16.93; H195 2.49 6.50 16.53; H196 0.62 6.87 16.82; H197 1.95 7.93 17.55; C198 0.04 5.89 18.91; H199 -0.24 4.97 19.43; H200 0.26 6.63 19.68; H201 -0.83 6.25 18.36; C202 2.63 5.02 18.59; H203 3.07 5.71 19.33; H204 2.41 4.09 19.12; H205 3.40 4.82 17.85", "the path's end": "Ga44 1.31 7.73 15.14; Ga45 1.03 4.14 14.90; F96 -0.58 7.25 15.29; F171 3.08 8.13 14.36; F172 0.86 9.61 15.32; F173 0.77 8.02 13.21; F175 1.54 5.81 14.45; F183 0.57 4.61 16.78; B193 0.81 4.39 18.16; C194 1.78 7.41 17.01; H195 2.47 6.58 17.12; H196 0.85 7.23 17.56; H197 2.26 8.30 17.40; C198 -0.36 4.85 19.04; H199 -1.04 3.99 19.14; H200 -0.05 5.12 20.05; H201 -0.95 5.66 18.60; C202 2.15 3.72 18.50; H203 2.96 4.45 18.36; H204 2.20 3.39 19.54; H205 2.40 2.88 17.85", "the deeper bound state": "Ga44 1.29 7.72 15.16; Ga47 1.74 14.77 14.86; F96 -0.62 7.32 15.30; F171 3.05 8.14 14.38; F172 0.92 9.64 15.43; F173 0.77 8.01 13.23; F175 1.47 5.76 14.44; F183 2.26 14.23 16.59; F184 1.20 12.07 16.65; B193 1.80 13.17 17.65; C194 1.73 7.25 16.99; H195 2.39 6.39 17.04; H196 0.80 7.04 17.52; H197 2.24 8.09 17.46; C198 0.59 13.74 18.46; H199 0.93 14.53 19.13; H200 -0.21 14.16 17.84; H201 0.15 12.97 19.09; C202 3.08 12.58 18.31; H203 2.83 11.80 19.02; H204 3.80 12.17 17.60; H205 3.61 13.37 18.87"}, "notes_on_the_results": {"doubts": ["The highest saddle lies 0.8 eV above the top of the potential's best path. Either the potential is that far off here, or DFT has lost a lower route."]}, "run_times": ["search for a molecule's low forms with the learned potential OrbMol-v2, 2 runs (10 to 13 atoms): 18 to 21 s each on 8 vCPUs (AMD EPYC).", "search for the step's paths with the learned potential PET-MAD and D3(BJ) (205 atoms): 4,569 s on 16 vCPUs (AMD EPYC).", "r²SCAN+rVV10 relaxation, with the learned potential PET-MAD choosing the steps, 13 runs (192 to 205 atoms): 59 to 890 s each on 16 vCPUs (AMD EPYC, Intel Xeon).", "r²SCAN+rVV10 single point, with a search for lower electronic states, 16 runs (192 to 205 atoms): 102 to 531 s each on 16 vCPUs (AMD EPYC, AMD EPYC 9755, Intel Xeon, Intel Xeon 6975P-C, Intel Xeon Platinum 8124M).", "r²SCAN+rVV10 relaxation of a molecule in the DFT code, with the learned potential PET-MAD choosing the steps, 3 runs (10 to 13 atoms): 25 to 85 s each on 8 vCPUs (AMD EPYC, Intel Xeon).", "r²SCAN+rVV10 single point of a molecule in the DFT code, with a search for lower electronic states, 5 runs (10 to 13 atoms): 38 to 61 s each on 8 vCPUs (AMD EPYC, AMD EPYC 9755, Intel Xeon).", "r²SCAN+rVV10 search for saddles and their ends in the DFT code, with the learned potential PET-MAD choosing the steps (205 atoms): 4,835 s on 16 vCPUs (Intel Xeon).", "rev-vdW-DF2 single point of a molecule in the DFT code, with a search for lower electronic states, 4 runs (10 to 13 atoms): 19 to 44 s each on 8 vCPUs (AMD EPYC).", "RPBE single point of a molecule in the DFT code, with a search for lower electronic states, 4 runs (10 to 13 atoms): 9 to 26 s each on 8 vCPUs (AMD EPYC).", "HSE06-D3(BJ) single point of a molecule in the DFT code, with a search for lower electronic states, 4 runs (10 to 13 atoms): 22 to 54 s each on 8 vCPUs (AMD EPYC).", "ωB97M-V single point of a molecule in the DFT code, with a search for lower electronic states, 2 runs (10 to 13 atoms): 58 to 81 s each on 8 vCPUs (AMD EPYC).", "rev-vdW-DF2 single point, with a search for lower electronic states, 4 runs (192 to 205 atoms): 66 to 404 s each on 16 vCPUs (AMD EPYC, Intel Xeon).", "RPBE single point, with a search for lower electronic states, 4 runs (192 to 205 atoms): 50 to 127 s each on 16 vCPUs (AMD EPYC, Intel Xeon 6975P-C).", "HSE06-D3(BJ) single point, with a search for lower electronic states, 3 runs (192 to 195 atoms): 19 to 28 s each on one H200.", "ωB97M-V single point, with a search for lower electronic states, 3 runs (192 to 195 atoms): 53 to 64 s each on one H200.", "rev-vdW-DF2 single points on 4 structures in the DFT code, with a search for lower electronic states (205 atoms): 1,196 s on 16 vCPUs (Intel Xeon).", "RPBE single points on 4 structures in the DFT code, with a search for lower electronic states (205 atoms): 1,749 s on 16 vCPUs (Intel Xeon).", "HSE06-D3(BJ) single points on 4 structures in the DFT code, with a search for lower electronic states (205 atoms): 92 s on one H100.", "ωB97M-V single points on 4 structures in the DFT code, with a search for lower electronic states (205 atoms): 255 s on one H100.", "r²SCAN+rVV10 force constants by finite differences in the DFT code, 5 runs (192 to 205 atoms): 720 to 4,103 s each on 16 vCPUs (AMD EPYC, Intel Xeon).", "r²SCAN+rVV10 force constants by finite differences in the DFT code, 2 runs (10 to 13 atoms): 139 to 210 s each on 8 vCPUs (AMD EPYC).", "search for bound states with the learned potential PET-MAD and D3(BJ) (205 atoms): 477 s on 16 vCPUs (AMD EPYC).", "HSE06-D3(BJ) single point, with a search for lower electronic states (205 atoms): 26 s on one H100.", "ωB97M-V single point, with a search for lower electronic states (205 atoms): 68 s on one H100.", "search for low forms with the learned potential PET-MAD and D3(BJ) (195 atoms): 1,889 s on 16 vCPUs (AMD EPYC).", "r²SCAN+rVV10 relaxation of a molecule in the DFT code, with the learned potential OrbMol-v2 choosing the steps, 2 runs (10 to 13 atoms): 19 to 30 s each on 16 vCPUs (AMD EPYC).", "a run of the DFT code that needed more memory, 2 runs (10 to 13 atoms): 47 to 98 s each on 8 vCPUs (AMD EPYC).", "ωB97M-V single point of a molecule in the DFT code, with a search for lower electronic states, 2 runs (10 to 13 atoms): 16 to 26 s each on one H200."]}